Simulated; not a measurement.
{"formula": "Sb", "space_group": "R-3m", "property": "thermal expansion", "method": {"name": "the quasi-harmonic approximation to first order (Grüneisen's relation), by finite displacements in r²SCAN+rVV10", "program": "The DFT code for the forces and stresses, with our own scripts for the phonons and their sums", "known_error": "In our test of r²SCAN+rVV10 on four simple layered crystals, none of them a halide, a metal or a magnet, the mean coefficient was up to 15% from the measured one, and an axis's up to a third."}, "notes": ["The modes and the stiffness are kept as at 0 K, so above 300 K a real crystal's coefficient usually rises further than these do.", "The full quasi-harmonic approximation, which lets the crystal soften as it swells, is no surer than the first order. Here the full approximation takes each frequency as a straight line in the strain. In our test on seven cubic crystals, a fifth to a third of its rise over the first-order value came from that simplification.", "The listed modes are at the volume of 0 K, and their Grüneisen parameters are for pressure from all sides. A single mode's is less sure than a group's, above all at a low frequency.", "In a metal the axes are much less sure than their mean.", "Left out are defects, melting and other changes of phase, and any anharmonicity beyond the modes' shift with strain.", "A mean coefficient is over the directions, and at one temperature unless a range is named. The bulk moduli are Reuss's bound. Those at 0 and 300 K are the static lattice's at those temperatures' volumes, so they have only the softening that comes from swelling. The modes are grouped by frequency, and their Grüneisen parameters are weighted by heat capacity. Those, the thermal pressures and any compliances are at the volume of 0 K with zero-point motion, and the mean coefficient is the thermal pressure over three times the modulus there.", "Wavevectors q are in the reciprocal axes of the conventional cell.", "The values leave out spin–orbit coupling."], "caution": "Some of these results are doubtful; see the notes after them.", "values": {"mean_linear_expansion_at_300_K_1e-6_per_K": 12.0, "expansion_by_axis_at_300_K_1e-6_per_K": {"a": 8.0, "b": 8.0, "c": 19.8}, "thermal_pressure_by_axis_at_300_K_MPa_per_K": {"a": 1.4, "b": 1.4, "c": 1.2}, "compliances_at_0_K_per_TPa": {"S11 + S12": 10.6, "S13": -6.28, "S33": 32.8}, "mean_linear_expansion_by_temperature_1e-6_per_K": {"100 K": 11.0, "200 K": 11.8, "300 K": 12.0, "400 K": 12.0, "500 K": 11.9, "700 K": 11.9, "1000 K": null, "1300 K": null}, "mean_linear_expansion_from_300_to_1000_K_1e-6_per_K": null, "fully_quasi_harmonic_expansion_at_300_K_1e-6_per_K": 13.3, "electrons_part_of_expansion_1e-6_per_K": -0.2, "mean_gruneisen_parameter_at_300_K": 0.94, "mean_frequency_by_third_of_the_modes_cm-1": {"lowest": 55, "middle": 103, "highest": 146}, "gruneisen_parameter_by_third_of_the_modes": {"lowest": 1.5, "middle": 1.1, "highest": 0.2}, "part_of_mean_expansion_by_third_of_the_modes_1e-6_per_K": {"lowest": 6.3, "middle": 4.8, "highest": 1.0}, "thermal_pressure_at_300_K_MPa_per_K": 1.2, "zero_point_swelling_percent_of_volume": 0.2, "volume_at_300_K_Å3_per_atom": 31.0, "density_at_300_K_g_per_cm3": 6.52, "static_bulk_modulus_GPa": 35, "bulk_modulus_at_0_K_GPa": 35, "bulk_modulus_at_300_K_GPa": 32, "heat_capacity_at_constant_pressure_at_300_K_J_per_K_mol_atoms": 24.7, "specific_heat_at_300_K_J_per_g_K": 0.203, "electrons_part_of_heat_capacity_J_per_K_mol_atoms": 0.1, "calculated_wavevectors": [{"at": "Γ", "modes_as_cm-1_and_gruneisen_parameter": [[99, -3.0], [99, -3.0], [144, -1.4]]}, {"at": "q = (0, 0, 3/4)", "modes_as_cm-1_and_gruneisen_parameter": [[42, 3.9], [42, 3.9], [52, 4.5], [143, 0.2], [143, 0.2], [168, 0.1]]}, {"at": "q = (0, 0, 3/2)", "modes_as_cm-1_and_gruneisen_parameter": [[60, 4.3], [60, 4.3], [77, 4.9], [151, 0.1], [151, 0.1], [169, 0.1]]}, {"at": "q = (1/4, 0, 1/4)", "modes_as_cm-1_and_gruneisen_parameter": [[50, 2.8], [51, 1.9], [73, 1.2], [139, 0.4], [144, 0.3], [158, 0.3]]}, {"at": "q = (0, 1/4, 1/2)", "modes_as_cm-1_and_gruneisen_parameter": [[37, 0.0], [37, 1.2], [78, 2.2], [118, -0.2], [142, -0.4], [146, 0.1]]}, {"at": "q = (0, 1/4, 5/4)", "modes_as_cm-1_and_gruneisen_parameter": [[47, 2.4], [56, 1.6], [63, 3.7], [134, 0.1], [136, 0.2], [156, 0.3]]}, {"at": "q = (1/4, 0, 1)", "modes_as_cm-1_and_gruneisen_parameter": [[49, 0.7], [63, 3.0], [80, 3.0], [133, 0.2], [144, 0.2], [158, 0.1]]}, {"at": "q = (1/2, 0, 1/2)", "modes_as_cm-1_and_gruneisen_parameter": [[73, 2.4], [85, 2.8], [89, 1.9], [142, 0.3], [145, 0.5], [158, 0.2]]}, {"at": "q = (0, 1/2, 1/4)", "modes_as_cm-1_and_gruneisen_parameter": [[57, 1.3], [67, 1.8], [78, 1.0], [132, 0.3], [136, 0.6], [153, 0.2]]}, {"at": "q = (0, 1/2, 1)", "modes_as_cm-1_and_gruneisen_parameter": [[48, 0.1], [51, -0.3], [67, -1.0], [109, 0.3], [127, 1.1], [133, -0.5]]}, {"at": "q = (1/4, 1/4, 3/4)", "modes_as_cm-1_and_gruneisen_parameter": [[60, 1.2], [69, 1.4], [77, 1.3], [132, 0.3], [139, 0.4], [147, 0.5]]}, {"at": "q = (1/4, 1/4, 0)", "modes_as_cm-1_and_gruneisen_parameter": [[54, 0.1], [80, 2.0], [88, 1.7], [128, 0.0], [144, 0.4], [146, 0.3]]}, {"at": "q = (1/4, 1/4, 3/2)", "modes_as_cm-1_and_gruneisen_parameter": [[59, 0.1], [64, -0.3], [79, 2.2], [126, 0.6], [130, 0.6], [146, 0.3]]}]}, "measured": ["The measured bulk modulus is 39.7 GPa, at 298 K, by x-ray diffraction under pressure (quoted by Wang et al., arXiv:cond-mat/0608676, 2006).", "The measured heat capacity is 25.2 J/(K·mol of atoms), at 298.15 K (quoted by the CRC Handbook of Chemistry and Physics, 2000).", "The measured linear thermal expansion is 10.9 × 10⁻⁶/K, at 293 K, from the expansions along both axes, on single crystals (assessed by Corruccini and Gniewek, NBS Monograph 29, 1961).", "The measured Grüneisen parameter is about 1, at room temperature, from the thermal expansion, on single crystals (White, Journal of Physics C: Solid State Physics, 1972).", "Measured: Grüneisen parameter 0.92 (trigonal, 298 K).", "Measured: Grüneisen parameter 0.92 (expansion).", "Measured: bulk modulus 38 GPa (adiabatic, ultrasonics).", "Measured: bulk modulus 38.3 GPa (298 K).", "Measured: bulk modulus 42 GPa (298 K).", "Measured: density 6.7 g/cm³ (cast).", "Measured: density 6.68 g/cm³ (alpha (grey), rhombohedral, 298 K).", "Measured: density 6.68 g/cm³ (α).", "Measured: heat capacity 25.23 J/(mol K) (trigonal).", "Measured: heat capacity 25.6 J/(mol K), or 25.6 J/(K·mol of atoms) (rhombohedral, 298 K).", "Measured: linear thermal expansion coefficient 10.9 10⁻⁶/K (hexagonal, 273 to 373 K).", "Measured: linear thermal expansion coefficient 8 10⁻⁶/K (in the basal plane, 298 K, approximate).", "Measured: linear thermal expansion coefficient 15.6 10⁻⁶/K (single crystal, along c, 288 to 298 K).", "Measured: linear thermal expansion coefficient 11 10⁻⁶/K (rhombohedral, 298 K).", "Measured: linear thermal expansion coefficient 8.4 10⁻⁶/K (single crystal, in the basal plane, 293 to 473 K).", "Measured: linear thermal expansion coefficient 16 10⁻⁶/K (along c, 273 to 323 K).", "Measured: linear thermal expansion coefficient 11 10⁻⁶/K (trigonal).", "Measured: linear thermal expansion coefficient 7.96 10⁻⁶/K (rhombohedral, in the basal plane, 293 to 303 K).", "Measured: linear thermal expansion coefficient 16 10⁻⁶/K (along c, 298 K, approximate).", "Measured: volume 30.20 Å³/atom (diffraction).", "Measured: volume 29.96 Å³/atom (4 K, diffraction).", "Measured: volume 30.14 Å³/atom (diffraction)."], "structure": {"cell": {"a": 4.327, "c": 11.343}, "sites": [["Sb", "6c", 0, 0, 0.2332]], "relaxed_in": "r²SCAN+rVV10", "starting_structure": "a measured one from the Crystallography Open Database"}, "ground_state": {"method": "r²SCAN+rVV10", "program": "dft", "energy_above_hull_meV_per_atom": 0, "magnetic_order": "none"}, "notes_on_the_results": {"notes": ["The phonons are frozen waves at the 13 distinct wavevectors of a superlattice 17.3 Å across, in supercells of up to 8 atoms, with the crystal pulled and pushed by up to 0.8%. The modes that bend and part the layers lie in a small part of the zone, so our own scripts interpolate the force constants to a dense mesh, leaving out the long-range field of any polar mode. A superlattice 8.7 Å across was passed over, since it differs too much from the next.", "As a check, a set that samples the zone more coarsely (the 8 distinct wavevectors of a superlattice 12.5 Å across, in supercells of up to 8 atoms) gives a mean coefficient of 11.8 × 10⁻⁶/K and a mean Grüneisen parameter of 0.92. Along an axis the two sets' coefficients differ by up to 0.6 × 10⁻⁶/K.", "By 1000 K its length along an axis has changed by over 1.7%, beyond which this first-order theory isn't trusted. At face value, and if the crystal stays solid, its mean coefficients in 10⁻⁶/K are 11.7 at 1000 K, 11.5 at 1300 K and an average of 11.9 from 300 to 1000 K, none of which is counted as a result.", "In the coarser set of wavevectors, the Grüneisen parameters of the groups of modes differ by up to 0.14, and their mean frequencies by up to 3%.", "Modes with a negative Grüneisen parameter cancel 3% of what the rest adds to the mean coefficient. In the coarser set that share is 6%.", "In DFT the crystal has no imaginary mode at the wavevectors that were calculated for these numbers, at the volume that it has at rest. The electrons are smeared by 0.25 eV, which can hide an instability that comes from states near the Fermi level. The crystal is stable throughout the zone in the learned potentials PET-OMAD, PET-MAD and PET-OMat, on structures that the potentials relaxed and DFT didn't.", "A separate calculation of its harmonic spectrum, by frozen waves, found no imaginary mode at its own wavevectors."]}, "run_times": {"this_property": ["The learned potential PET-OMAD, relaxation, and quasi-harmonic phonons in supercells (2-atom unit cell): 59 s on 4 vCPUs (AMD EPYC).", "The learned potential PET-MAD, relaxation, and quasi-harmonic phonons in supercells (2-atom unit cell): 68 s on 4 vCPUs (AMD EPYC).", "The learned potential PET-OMat, relaxation, and quasi-harmonic phonons in supercells (2-atom unit cell): 58 s on 4 vCPUs (AMD EPYC).", "r²SCAN+rVV10 single point, 48 runs: from 6 s (2 atoms, 480 k-points) to 16 s (4 atoms, 256 k-points) on 4 vCPUs (AMD EPYC), summing to 9.6 min.", "r²SCAN+rVV10 single point, 104 runs (8 atoms): from 5 s (108 k-points) to 14 s (150 k-points) on 16 vCPUs (AMD EPYC), summing to 15 min.", "Together these used 4.9 vCPU-hours."]}}